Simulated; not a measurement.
{"formula": "AlTiN2", "space_group": "P4/mmm", "property": "shifts of the vibrations at Γ with pressure", "method": {"name": "harmonic modes at Γ, from force constants by perturbation theory in r²SCAN, in cells with 2% less and more volume, with the shape and atoms relaxed", "program": "The DFT code, with our own scripts for the modes and their slopes", "known_error": "In our only test on a metal, Sb, the slope was nearly twice the measured one, while in 14 insulators without moments, half of 62 measured slopes, all under 10 cm⁻¹ per GPa, were met within 0.4."}, "notes": ["A Grüneisen parameter is −d ln ν/d ln V, and a slope is that times the frequency over the bulk modulus, both at zero pressure and 0 K.", "In our tests, two codes' Grüneisen parameters differed by up to 0.15 for lines above 170 cm⁻¹, and mostly by up to 0.4 for those from 90 to 150, and none under 90 was compared.", "The k-points can move a metal's low modes far: in our tests a denser mesh raised one by half in one metal, and made a large imaginary one real in another."], "caution": "Some of these results are doubtful; see the notes after them.", "values": {"highest_mode_slope_cm-1_per_GPa": 3.8, "highest_mode_gruneisen_parameter": 1.72, "least_gruneisen_parameter_of_modes_from_50_cm-1": 1.67, "modes": [{"frequency_cm-1": 286, "symmetry": "Eu", "allowed_in": "infrared", "gruneisen_parameter": 1.75, "slope_cm-1_per_GPa": 1.8, "kinetic_energy_and_motion": "Al 67%, Ti 29%"}, {"frequency_cm-1": 347, "symmetry": "A2u", "allowed_in": "infrared", "gruneisen_parameter": 3.49, "slope_cm-1_per_GPa": 4.4, "kinetic_energy_and_motion": "Al 69%, N 22%; stretches Al–N"}, {"frequency_cm-1": 411, "symmetry": "A2u", "allowed_in": "infrared", "gruneisen_parameter": 1.67, "slope_cm-1_per_GPa": 2.5, "kinetic_energy_and_motion": "N 55%, Ti 41%"}, {"frequency_cm-1": 455, "symmetry": "Eu", "allowed_in": "infrared", "gruneisen_parameter": 2.17, "slope_cm-1_per_GPa": 3.6, "kinetic_energy_and_motion": "N 82%; stretches Al–N"}, {"frequency_cm-1": 601, "symmetry": "Eu", "allowed_in": "infrared", "gruneisen_parameter": 1.84, "slope_cm-1_per_GPa": 4.0, "kinetic_energy_and_motion": "N 86%; stretches Ti–N"}, {"frequency_cm-1": 619, "symmetry": "A2u", "allowed_in": "infrared", "gruneisen_parameter": 1.72, "slope_cm-1_per_GPa": 3.8, "kinetic_energy_and_motion": "N 96%; stretches Ti–N"}], "bulk_modulus_GPa": 277, "percent_change_of_axes_for_1_percent_of_volume": {"a": 0.31, "c": 0.38}}, "structure": {"cell": {"a": 2.927, "c": 4.204}, "sites": [["Al", "1a", 0, 0, 0], ["Ti", "1d", 0.5, 0.5, 0.5], ["N", "1b", 0, 0, 0.5], ["N", "1c", 0.5, 0.5, 0]], "relaxed_in": "r²SCAN", "starting_structure": "an ordered model of a disordered alloy, made by putting other elements into a structure from the Materials Project or the Crystallography Open Database and relaxing it with the learned potential PET-OMat"}, "ground_state": {"method": "r²SCAN", "program": "dft", "energy_above_hull_meV_per_atom": 267, "magnetic_order": "none"}, "notes_on_the_results": {"notes": ["If it's really a metal, free electrons largely hide the infrared lines.", "A separate calculation of its harmonic spectrum, by frozen waves, found no imaginary mode at its own wavevectors.", "The remaining notes are on the crystal's structure and ground state.", "Another structure of this formula, one from the Materials Project in space group R-3m, lies 50 meV per atom below the crystal."]}, "run_times": {"this_property": ["r²SCAN relaxation in a fixed cell, 5 runs (4 atoms, 5,632 k-points, 1 step): 6 to 8 s each on 16 vCPUs (AMD EPYC), summing to 33 s.", "r²SCAN DFPT Γ-point phonons with their ground state, 3 runs (4 atoms, 5,324 k-points): 92 s to 1.9 min each on 16 vCPUs (AMD EPYC), summing to 5.1 min.", "Together these used 90 vCPU-minutes."]}}